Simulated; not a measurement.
{"formula": "NpS2Br2", "space_group": "C2/m", "property": "orbital make-up of the electronic states", "method": {"name": "r²SCAN+rVV10, with Löwdin's projections of the states", "program": "our DFT code", "known_error": "In our tests on 61 crystals, our DFT code and VASP agreed within 0.05 eV on a centre and 1 point on a share nine times in ten, but another choice of orbitals often changes a share by 10 to 60% of itself, and typically moves a centre by 0.1 eV, or by 0.3 for an early metal's d and 0.7 for a metal's p."}, "notes": ["Our DFT code projects the states on free atoms' orbitals, made orthogonal by Löwdin's method, and our own script averages over energy, so counts and shares are approximate.", "A shell's centre is the mean energy of the middle 80% of its filled states, over all its element's atoms, and its marks are the means around their 10% and 90% points. Its count includes its share of the bonds, so a formally empty shell has one too.", "Energies are from the valence-band top, and states are counted down to −12 eV, or −17 for Np 6d, S 3p and Br 4p. A shell may have gaps between its marks, so its centre is a mean and needn't be a level. Weight in a distant band can pull a mark far out, and the centre too.", "In reality the 5f states of Np are much changed by spin–orbit coupling and by correlation, which are left out, so their figures are only a rough guide.", "The shares of the highest filled and the lowest empty state are means over any states that are degenerate with them. Those within 0.3 eV can differ, since a flatter band nearby can outweigh that state.", "The rest of the states lies in shells that aren't named, such as most elements' outer s, or in no orbital, as between the atoms. Most metals' empty p shells aren't projected on, so their neighbours' counts and shares take in part of that weight.", "The d shell of Np is wide enough to take in part of the neighbours' states, so its weight in the filled states can be too high.", "These states are calculated without spin–orbit coupling, which would split Br 4p.", "The remaining notes are on the crystal's structure and ground state.", "A partly filled 5f shell has several states in r²SCAN, and a calculation can end in one that is up to 0.1 eV per atom above the lowest, with another gap and another ranking of the magnetic orders.", "The ground state's moments on neptunium are the spins alone, without the orbital moments that spin–orbit coupling brings. The real moments on neptunium, and their order, may be quite different, or they may vanish.", "r²SCAN puts the filled 5f levels of neptunium too high and the empty ones too low, so the real gap may be much wider than r²SCAN's, as it was by 1.5 to 2 eV in our tests of three dioxides.", "r²SCAN+rVV10 can choose the wrong magnetic order, or give one to a crystal that really has none."], "caution": "The crystal's structure or ground state is in some doubt; see the notes after the results.", "structure": {"cell": {"a": 7.076, "b": 12.891, "c": 6.97, "beta": 112.5}, "sites": [["Np", "4g", 0, 0.145, 0], ["S", "4i", 0.1184, 0, 0.3146], ["S", "4i", 0.3085, 0, 0.1551], ["Br", "8j", 0.2415, 0.1942, 0.753]], "relaxed_in": "r²SCAN+rVV10", "starting_structure": "a calculated one from the Alexandria database"}, "values": {"filled_shells": {"Np 6d": {"electrons_per_atom": 2.2, "centre_eV": null, "lower_mark_eV": null, "upper_mark_eV": -1.1}, "Np 5f": {"electrons_per_atom": 4.0, "centre_eV": -0.69, "lower_mark_eV": -2.3, "upper_mark_eV": -0.1}, "S 3p": {"electrons_per_atom": 4.1, "centre_eV": -2.81, "lower_mark_eV": null, "upper_mark_eV": -0.5}, "Br 4p": {"electrons_per_atom": 5.2, "centre_eV": -2.39, "lower_mark_eV": -3.6, "upper_mark_eV": -1.3}}, "shares_within_0.3_eV_of_the_valence_band_top_percent": {"Np 5f": 57, "S 3p": 30, "Br 4p": 9, "Np 6d": 3, "the rest": 1}, "shares_within_0.3_eV_of_the_conduction_band_bottom_percent": {"Np 5f": 79, "S 3p": 13, "Br 4p": 4, "Np 6d": 4, "the rest": 1}, "shares_of_the_highest_filled_state_percent": {"Np 5f": 54, "S 3p": 30, "Br 4p": 12, "Np 6d": 3, "the rest": 1}, "shares_of_the_lowest_empty_state_percent": {"Np 5f": 73, "S 3p": 17, "Np 6d": 5, "Br 4p": 4, "the rest": 1}}, "ground_state": {"method": "r²SCAN+rVV10", "program": "our DFT code", "energy_above_hull_meV_per_atom": 33, "magnetic_order": "antiferromagnetic"}, "notes_on_the_results": {"notes": ["Part of Np 6d lies far down, among the s bands, which pull its lower mark down to −14.1 eV, and can pull its centre too, which comes out at −4.52 eV, so neither is given as a value.", "Part of S 3p lies far down, among the s bands, which pull its lower mark down to −5.4 eV, so that isn't given as a value.", "The remaining notes are on the crystal's structure and ground state.", "In its magnetic order, a distortion strains the crystal by up to 0.3% and shifts atoms by up to 0.03 Å, which is averaged out in the structure that is given."]}, "run_times": {"this_property": ["Our DFT code, r²SCAN+rVV10 single point with density of states (20 atoms, 48 k-points, 360-point k-mesh for the density of states, spin-polarised): 2.2 min on 16 vCPUs (AMD EPYC)."]}}